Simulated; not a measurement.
{"formula": "CaCu3Ir4O12", "space_group": "Im-3", "property": "Bader charges", "method": {"name": "r²SCAN, with Bader's analysis of the density", "program": "our DFT code", "known_error": "In our tests on over 100 crystals, our DFT code's and VASP's mean charges of an element differed by 0.01 e in the median, and by about 0.3 e at most, in perchlorates, where our DFT code's match a calculation with all the electrons."}, "notes": ["A Bader charge is not an oxidation state: in a salt it's usually smaller, and in an alloy it also counts how the atoms share the space.", "Our own script averages the atoms' charges, and gives any maximum of the density on a bond between two like atoms of a non-metal or metalloid to those atoms.", "Electrons between the atoms, as in an electride, count as an atom's unless the density has a maximum there.", "The values leave out spin–orbit coupling.", "The remaining notes are on the crystal's structure and ground state.", "r²SCAN binds monovalent Cu in oxides too weakly against divalent Cu and the metal, by about 0.1 eV for each Cu atom in our test against measurement. So it makes Cu₂O unstable against CuO and Cu, though the real one is stable.", "Without a U, r²SCAN can turn an insulating oxide or halide with moments into a metal.", "The magnetic orders were compared without spin–orbit coupling, which is strong on Ir, and can change which is lowest.", "r²SCAN can give a metal moments that are too large, or that the real one lacks, and can choose the wrong order."], "caution": "The crystal's structure or ground state is in some doubt; see the notes after the results.", "structure": {"cell": {"a": 7.458}, "sites": [["Ca", "2a", 0, 0, 0], ["Cu", "6b", 0, 0.5, 0.5], ["Ir", "8c", 0.25, 0.25, 0.25], ["O", "24g", 0, 0.1701, 0.3072]], "relaxed_in": "r²SCAN", "starting_structure": "a calculated one from the Materials Project"}, "values": {"mean_charges_e": {"Ca": 1.63, "Cu": 1.21, "Ir": 1.76, "O": -1.02}, "mean_basin_volumes_Å3": {"Ca": 11.0, "Cu": 9.5, "Ir": 12.0, "O": 10.0}}, "ground_state": {"method": "r²SCAN", "program": "our DFT code", "energy_above_hull_meV_per_atom": 61, "magnetic_order": "ferrimagnetic", "kind_of_order_is_decided_in_this_method": false}, "notes_on_the_results": {"notes": ["The remaining notes are on the crystal's structure and ground state.", "The magnetic order is undecided, since the lowest states are too close to rank with confidence.", "Spin–orbit coupling takes the ground state's density of states at the Fermi level from 0.34 to 0.48 per eV per atom."]}, "run_times": {"this_property": ["Our DFT code, r²SCAN single point with Bader charges (20 atoms, 8×8×8 k-mesh, spin-polarised): 26 s on 16 vCPUs (AMD EPYC)."]}}